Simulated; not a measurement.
{"formula": "BaMoO4", "space_group": "I4_1/a", "property": "how the gap and the moments change with volume and pressure", "method": {"name": "a calculation under pressure, starting from the crystal as relaxed in r²SCAN+D3", "program": "our DFT code", "run_in": "r²SCAN+D3", "as_run": ["Our DFT code calculated the response to pressure, in r²SCAN+D3."], "in_general": "The crystal is held at 2% less and more volume, or 1% if its gap is narrow, with its shape and atoms relaxed, in the ground state's own method and magnetic order. The gap is that method's own, and not a hybrid's. No slope counts where the two sides differ widely, as when another band edge or spin state takes over. Our DFT code or VASP gives each cell's forces, stress, moments and levels. Our DFT code relaxes the atoms, and our own scripts do so for VASP, whose stress they correct for its cutoff. They also choose the cells and take differences."}, "notes": ["Our DFT code calculated the response to pressure, in r²SCAN+D3."], "values": {"gap's_slope_with_the_logarithm_of_the_volume_in_eV": -0.06, "gap's_slope_with_pressure_in_meV_per_GPa": 0.9, "least_direct_gap's_slope_with_the_logarithm_of_the_volume_in_eV": -0.06, "growth_of_the_moments_for_1%_more_volume_in_%": null, "bulk_modulus_under_hydrostatic_pressure_in_GPa": 65}, "structure": {"origin_choice": 2, "cell": {"a": 5.595, "c": 12.689}, "sites": [["Ba", "4a", 0, 0.25, 0.125], ["Mo", "4b", 0, 0.25, 0.625], ["O", "16f", 0.1225, 0.0177, 0.7029]], "relaxed_in": "r²SCAN+D3", "starting_structure": "a measured one from the Crystallography Open Database"}, "notes_on_the_results": {"notes": ["Under pressure: with 2% less and more volume (steps of 0.02 in ln V), and the shape and atoms relaxed, the pressure changes by +1.38 and −1.24 GPa, which is a bulk modulus of 65.4 GPa. Each 1% of volume changes a by 0.28% and c by 0.45%.", "The r²SCAN+D3 gap changes by +2 meV when squeezed and by 0 meV when stretched, so dE/d ln V is −0.06 eV and dE/dP is 0.9 meV per GPa.", "The gap stays direct, so the least direct gap has the same slope."]}, "run_times": {"this_calculation": ["Our DFT code, r²SCAN+D3 relaxation in a fixed cell, 5 runs (12 atoms, 200 k-points): from 5 s (1 step) to 48 s (5 steps) on 16 vCPUs (Intel Xeon), summing to 2.5 min.", "Our DFT code, r²SCAN+D3 single point with band energies, 3 runs (12 atoms, 4×4×4 k-mesh): from 11 s (bands at 44 k-points) to 18 s (bands at 24 k-points) on 4 vCPUs (Intel Xeon), summing to 46 s.", "Together these used 43 vCPU-minutes."]}}